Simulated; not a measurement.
{"formula": "Ca3InP3", "space_group": "Pnma", "property": "point defect", "of": {"defect": "In on P's site", "site": ["P", "4c", 0.0511, 0.25, 0.367]}, "method": {"name": "r²SCAN supercell at one k-point, searched from several starting structures in PBEsol, corrected for its size, and set against HSE06's band edges", "program": "VASP 6.6.1, with our DFT code for the band edges and the permittivity, and pydefect 0.10.1 for the correction"}, "notes": ["The remaining notes are on the crystal's structure and ground state.", "The gap in r²SCAN is typically 20 to 30% too narrow, by our tests."], "caution": "Some of these results are doubtful; see the notes after them.", "values": {"host_band_gap_eV": 1.68, "stable_charges": [2, 1, 0, -1, -2], "transition_levels": [{"charges": "+2/+1", "above_valence_band_eV": 0.06, "below_conduction_band_eV": 1.62}, {"charges": "+1/0", "above_valence_band_eV": 0.35, "below_conduction_band_eV": 1.32}, {"charges": "0/-1", "above_valence_band_eV": 0.66, "below_conduction_band_eV": 1.01}, {"charges": "-1/-2", "above_valence_band_eV": 1.46, "below_conduction_band_eV": 0.22}], "formation_energy_with_fermi_level_at_valence_band_top_eV": {"+4": 1.83, "+3": 1.78, "+2": 1.68, "+1": 1.73, "0": 2.08, "-1": 2.74, "-2": 4.2}, "formation_energy_with_fermi_level_in_mid_gap_eV": 1.91, "growth_for_these_energies": {"favours_the_defect": "most", "chemical_potentials_from_elements_at_0_K_eV": {"In": -0.14, "P": -1.17}, "in_equilibrium_with": ["solid Ca₁₁InP₉ (structure by analogy)", "solid CaIn₂ from the Materials Project"]}, "opposite_growth": {"chemical_potentials_from_elements_at_0_K_eV": {"In": -0.45, "P": -0.55}, "in_equilibrium_with": ["solid Ca₃In₂P₄ (structure by analogy)", "solid CaP from the Materials Project"], "adds_to_formation_energy_eV": 0.93}, "unpaired_electrons": {"+2": null, "+1": null, "0": null, "-1": 1, "-2": 0}, "capture_of_a_carrier": {"charge_before": 0, "captures": "electron", "zero_phonon_line_eV": 1.01, "relaxation_energy_eV": 0.29, "mean_phonon_energy_meV": 26, "huang_rhys_factor": 11.4, "classical_barrier_to_nonradiative_capture_eV": 0.44, "emission_peak_if_radiative_eV": 0.72, "emission_width_at_300_K_eV": 0.3}}, "structure": {"cell": {"a": 12.064, "b": 4.145, "c": 13.512}, "sites": [["Ca", "4c", 0.0665, 0.25, 0.1016], ["Ca", "4c", 0.2698, 0.25, 0.2896], ["Ca", "4c", 0.3471, 0.25, 0.0053], ["In", "4c", 0.0508, 0.25, 0.7], ["P", "4c", 0.0511, 0.25, 0.367], ["P", "4c", 0.1028, 0.25, 0.8865], ["P", "4c", 0.2526, 0.25, 0.6287]], "relaxed_in": "r²SCAN", "starting_structure": "a calculated one from the Materials Project"}, "ground_state": {"method": "r²SCAN", "program": "our DFT code", "energy_above_hull_meV_per_atom": 0, "magnetic_order": "none"}, "notes_on_the_results": {"notes": ["Charges from +4 to −2 were calculated, in a supercell of 84 atoms whose images lie 12.1 Å apart. There, at one mean-value k-point, away from Γ, VASP relaxed 29 defect structures with PBEsol, and then, with r²SCAN, the best at each charge that the defect held. A relaxation stops, often at its first step in the second functional, once it is predicted to gain under 4 meV more in the first or 8 meV in the second, and that gain is counted. One that runs out of steps may have up to 50 meV left. The size correction (after Kumagai and Oba) uses a static permittivity of 16 to 22 by axis. Of three sites it is on the one that is lowest at a charge of −2, by 0.23 and 1.05 eV in PBEsol. Its other charges were started only there, and on another site its levels may differ.", "Aligned by the mean electrostatic potential, HSE06's valence-band top lies 0.25 eV below r²SCAN's, and its conduction-band bottom 0.11 eV above r²SCAN's, whose gap is 1.31 eV with the supercell's settings. Unless it is said below, a deep level stays put while those edges move, so its depth changes by that edge's shift.", "At a charge of −2, it has 2 In at 2.68 Å and 5 Ca at 2.92 to 3.54 Å, where P had 2 In at 2.57 Å and 5 Ca at 2.84 to 3.59 Å. At a charge of −1, with one unpaired electron and 49% of the atoms' spin on one In, it has 2 In at 2.72 Å and 5 Ca at 2.94 to 3.60 Å, where P had 2 In at 2.57 Å and 5 Ca at 2.84 to 3.59 Å. At a charge of 0, with two unpaired electrons and 43% of the atoms' spin on one In, it has 2 In at 2.72 Å and 4 Ca at 3.01 to 3.21 Å, where P had 2 In at 2.57 Å and 4 Ca at 2.84 to 3.05 Å. At a charge of +1, with one unpaired electron and 38% of the atoms' spin on one In, it has 2 In at 2.75 Å and 4 Ca at 3.03 to 3.31 Å, where P had 2 In at 2.57 Å and 4 Ca at 2.84 to 3.05 Å. At a charge of +2, with two unpaired electrons, it has 2 In at 2.80 Å and 4 Ca at 3.06 to 3.31 Å, where P had 2 In at 2.57 Å and 4 Ca at 2.84 to 3.05 Å.", "At a charge of +4 it or the atoms near it can rearrange, but the best such structure that was found misses being stable by 0.15 eV where it comes nearest: it has 3 P at 2.78 to 2.90 Å, 3 Ca at 3.01 to 3.07 Å and 1 In at 3.10 Å, where P had 2 In at 2.57 Å and 4 Ca at 2.84 to 3.05 Å (of which 1 Ca is now 3.61 Å away and 2 In are now 3.40 to 3.45 Å away), and lies 1.6 Å off the site.", "At a charge of 0 the defect can capture an electron from the conduction-band bottom, which frees 1.01 eV. The atoms then move, by 2.4 amu^½ Å in mass-weighted distance, and give 0.29 eV to phonons, so the emission peaks at 0.72 eV. Of that relaxation, 0.10 eV is the correction for the cell's size, mostly for the ions' polarisation beyond it. The motion and its forces are only those within the cell. By the forces that set off that motion, the phonons' mean energy is 26 meV, and so the Huang–Rhys factor is 11. That makes the band 0.21 eV wide at half its height in the cold, and 0.30 eV at 300 K. The two states' parabolas cross 0.44 eV up, which is the classical barrier to capture without light. Any error in HSE06's gap passes into these energies. Stiff modes rule the phonons' mean energy, so the Huang–Rhys factor is a lower bound. In our tests in GaN, this method's emission peaks were 0.15 to 0.9 eV too low.", "The spin isn't settled, since with no unpaired electrons the charge of +2 lies only about 0.02 eV higher than with two; and with three unpaired electrons the charge of +1 lies only about 0.07 eV higher than with one; and with no unpaired electrons the charge of 0 lies only about 0.04 eV higher than with two. That near the valence-band top, and at so high a charge, (+2/+1) may not lie in the gap at all, given the error of the correction for the cell's size. That near the conduction-band bottom, and at so high a charge, (−1/−2) may not lie in the gap at all, given the error of the correction for the cell's size.", "At a charge of +3, where it isn't stable, the last carriers may be the band's own, which only so small a cell holds near the defect. The level (+2/+1) lies inside r²SCAN's own valence band, and would leave the gap if it moved with that edge to HSE06's. Each charge's spin was chosen at a k-point that splits degenerate levels, and in PBEsol unless another came close there, so a higher one may be the true one. Only the nearest neighbours are listed, so longer bonds may be left out."], "on_the_method": {"known_error": "This sort of defect wasn't checked systematically, but donors' levels deeper than 0.1 eV were 0.4 eV from measured ones on average, and anion vacancies' 0.6 eV; formation energies were 0.5 eV off for Schottky and Frenkel pairs, nearly all in halides, and a like calculation of neutral oxygen vacancies was 0.8 eV off."}}, "run_times": {"this_property": ["Our DFT code, r²SCAN single point (28 atoms, 20 k-points): 23 s on 4 vCPUs (Intel Xeon 6975P-C).", "Our DFT code, HSE06 single point with band energies (28 atoms, 12 k-points, bands at 1 k-point): 2.0 min on 32 vCPUs (Intel Xeon).", "Our DFT code, r²SCAN single point with band energies (28 atoms, 32 k-points, bands at 4 k-points): 13 s on 16 vCPUs (Intel Xeon).", "Our DFT code, r²SCAN DFPT Γ-point phonons, permittivity and Born charges with their ground state (28 atoms, 40 k-points, 176-point k-mesh for the density and further k-points of its own for the field's response): 7.5 min on 16 vCPUs (AMD EPYC).", "pydefect, finite-size charge corrections, 40 runs: 2 to 5 s each on 4 vCPUs (AMD EPYC), summing to 1.7 min.", "Its runs, timed or not, include those on the perfect crystal, and any on an element, but not those behind its hull of competing phases."]}}